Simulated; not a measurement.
{"formula": "CsCrP2OS6", "space_group": "C2", "property": "effective masses", "method": {"name": "r²SCAN+rVV10 without spin–orbit coupling or phonons, as the bare bands' conductivity masses, averaged over each edge's carriers at 300 K", "program": "The DFT code and BoltzTraP2 26.3.1"}, "notes": ["A carrier's mass is the harmonic mean over directions.", "The distance to the next band is the least at one k-point, among the states within 0.1 eV of the edge.", "A density-of-states mass is that of one band with both spins which would hold as many carriers.", "The moments are held in their order, which a real crystal may have lost at 300 K. Another order, even of nearly the same energy, can halve or double a heavy mass.", "Coordinates of k are in the reciprocal axes of the conventional cell.", "The remaining notes are on the crystal's structure and ground state.", "Without a U, the gap in r²SCAN+rVV10 of a compound with moments on an open d shell can be several times too narrow.", "r²SCAN+rVV10 can choose the wrong magnetic order, or give one to a crystal that really has none."], "caution": "Some of these results are doubtful; see the notes after them.", "values": {"electron_mass_mₑ": 7.0, "electron_masses_by_direction_mₑ": {"along b": 4.2, "at 2° from a": 5.8, "at 2° from the normal to the ab plane": 41}, "electron_density_of_states_mass_mₑ": 5.8, "effective_density_of_conduction_states_at_300_K_per_cm3": 3.5e+20, "conduction_bottom_at": "near k = (0.15, 1, 0.15)", "distance_to_the_next_conduction_band_of_its_spin_eV": 1.01, "distance_to_the_conduction_bottom_of_the_other_spin_eV": 1.29, "hole_mass_mₑ": 2.2, "hole_masses_by_direction_mₑ": {"along b": 1.6, "at 5° from a": 1.8, "at 5° from the normal to the ab plane": 6.7}, "hole_density_of_states_mass_mₑ": 2.1, "effective_density_of_valence_states_at_300_K_per_cm3": 7.8e+19, "valence_top_at": "near k = (0.3, 1, 0.08)", "distance_to_the_next_valence_band_of_its_spin_eV": 0.17, "distance_to_the_valence_top_of_the_other_spin_eV": 0.13}, "structure": {"cell": {"a": 5.878, "b": 10.073, "c": 9.34, "beta": 97.39}, "sites": [["Cs", "2a", 0, 0, 0], ["Cr", "2b", 0, 0.3814, 0.5], ["P", "4c", 0.0397, 0.7288, 0.6573], ["O", "2b", 0, 0.6508, 0.5], ["S", "4c", 0.0416, 0.607, 0.1957], ["S", "4c", 0.1135, 0.2644, 0.3095], ["S", "4c", 0.1398, 0.9037, 0.3595]], "relaxed_in": "r²SCAN+rVV10", "starting_structure": "a calculated one from the Open Quantum Materials Database"}, "ground_state": {"method": "r²SCAN+rVV10", "program": "dft", "energy_above_hull_meV_per_atom": 184, "magnetic_order": "ferromagnetic", "kind_of_order_is_decided_in_this_method": false}, "notes_on_the_results": {"notes": ["HSE06 puts the conduction bottom at zone-boundary point k = (0, 1, 0), so the electrons' masses may differ from these.", "HSE06 puts the valence top near k = (0.24, 1, 0.13), so the holes' masses may differ from these.", "The gap of these bands, 0.56 eV, is well under HSE06's, 1.33, but HSE06 can overstate the gaps of such compounds, so either may be the nearer.", "The real crystal may be a metal, without these band edges.", "The remaining notes are on the crystal's structure and ground state.", "The crystal's relaxation moved far from the starting structure.", "The magnetic order is undecided, since the lowest states are too close to rank with confidence."], "on_the_method": {"known_error": "We have no test on magnets or on bands as narrow as its electrons', whose masses depend strongly on the functional, and whose real carriers often hop as small polarons."}}, "run_times": {"this_property": ["r²SCAN+rVV10 single point with band energies, 6 runs (11 atoms, 196 k-points, spin-polarised): from 15 s (bands at 2 k-points) to 82 s (bands at 320 k-points) on 16 vCPUs, summing to 4.8 min.", "BoltzTraP2, band interpolation and Boltzmann transport (11 atoms, 4 bands, 534 irreducible k-points): 7 s on 4 vCPUs (Intel Xeon).", "Together these used 77 vCPU-minutes."]}}